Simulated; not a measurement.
{"formula": "YB2C2", "space_group": "P4/mbm", "property": "surface energy and work function", "of": {"face": "(1 0 1)", "terminations": ["Y, with BC at 0.44 Å beneath it as cut", "BC, with BC at 0.60 Å beneath it as cut"]}, "method": {"name": "r²SCAN on a slab", "program": "dft", "known_error": "In our r²SCAN tests, work functions were 0.2 eV too low on average and up to 0.7 (37 faces of 16 crystals), and five elements' mean surface energies within 21% of measurement; compounds' are untested."}, "notes": ["The surface stress is rough: in our test on one face of a metal, it went from 0.8 to 1.9 N/m with the mesh and the thickness.", "The cut breaks 23.3 Y–B (2.74 Å), 23.3 Y–C (2.68 Å), 5.8 B–C (1.60 Å) and 2.9 B–B (2.06 Å) bonds per nm², for the two new faces together.", "The slab's two sides differ, so its energy and stress are their means, and any pair of numbers is in the order of the terminations.", "The slab is bare and stoichiometric. A learned potential (PET-OMat) chose its cut and starting positions, from which r²SCAN relaxed it, with its middle held. A reconstruction may have been missed, and no other thickness was tried."], "structure": {"cell": {"a": 5.336, "c": 3.578}, "sites": [["Y", "2a", 0, 0, 0], ["B", "4h", 0.1366, 0.6366, 0.5], ["C", "4h", 0.338, 0.838, 0.5]], "relaxed_in": "r²SCAN", "starting_structure": "a calculated one from the Materials Project", "slab": {"atoms": 40, "thickness_A": 11.9, "surface_cell": {"a": 5.34, "b": 6.42, "gamma": 90.0}}}, "values": {"mean_surface_energy_J_per_m2": 1.91, "work_function_eV": [2.59, 3.99], "mean_tensile_surface_stress_averaged_over_directions_N_per_m": 1.5, "outer_atoms_move_out_from_slab_middle_A": [{"Y": -0.16}, {"C": -0.18, "B": -0.13}]}, "ground_state": {"method": "r²SCAN", "program": "dft", "energy_above_hull_meV_per_atom": 0, "magnetic_order": "none"}, "notes_on_the_results": {"notes": ["Another cut of this face gives 1.92 J/m²."]}, "run_times": {"this_property": ["The learned potential PET-OMat, first guess at the structure, which DFT may not use (10 atoms): 9 s on 4 vCPUs (Intel Xeon).", "The learned potential PET-OMat, screening and relaxations of candidate slabs, 3 runs (at most 112 atoms): from 70 s (1 face) to 4.0 min (12 faces) on 16 vCPUs, summing to 8.5 min.", "r²SCAN relaxation in a fixed cell, 6 runs (cell with vacuum): from 18 s (30 atoms, 49 k-points, 5 steps) to 90 s (80 atoms, 24 k-points, 8 steps) on 16 vCPUs (AMD EPYC), summing to 5.3 min.", "r²SCAN single point, 12 runs: from 9 s (10 atoms, 2,299 k-points) to 97 s (80 atoms, 54 k-points, cell with vacuum) on 16 vCPUs (AMD EPYC), summing to 7.8 min.", "Together these used 5.8 vCPU-hours.", "These runs were for 6 cuts of its faces together."]}}